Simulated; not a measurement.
{"formula": "Ba8Au2P", "space_group": "C2/m", "property": "orbital make-up of the electronic states", "method": {"name": "r²SCAN, with Löwdin's projections of the states", "program": "our DFT code", "known_error": "In our tests on 61 crystals, our DFT code and VASP agreed within 0.05 eV on a centre and 1 point on a share nine times in ten, but another choice of orbitals often changes a share by 10 to 60% of itself, and typically moves a centre by 0.1 eV, or by 0.3 for an early metal's d and 0.7 for a metal's p."}, "notes": ["Our DFT code projects the states on free atoms' orbitals, made orthogonal by Löwdin's method, and our own script averages over energy, so counts and shares are approximate.", "A shell's centre is the mean energy of the middle 80% of its filled states, over all its element's atoms, and its marks are the means around their 10% and 90% points. Its count includes its share of the bonds, so a formally empty shell has one too.", "Energies are from the Fermi level, and states are counted down to −12 eV, or −17 for Ba 5p and P 3p. A shell may have gaps between its marks, so its centre is a mean and needn't be a level. Weight in a distant band can pull a mark far out, and the centre too.", "Densities of states are of both spins, and are converged to about 5%, except beside narrow peaks and in dips. Those at the Fermi level are averaged over about 0.1 eV, so beside a steep edge they take in its tail.", "The rest of the states lies in shells that aren't named, such as most elements' outer s, or in no orbital, as between the atoms. Most metals' empty p shells aren't projected on, so their neighbours' counts and shares take in part of that weight.", "The empty d shell of Ba is projected on for the shares, and not for the counts.", "The d shell of Ba is wide enough to take in part of the neighbours' states, so its weight at the Fermi level can be too high.", "These states are calculated without spin–orbit coupling, which would split Au 5d and Ba 5p."], "caution": "The crystal's structure or ground state is in some doubt; see the notes after the results.", "values": {"filled_shells": {"Ba 5p": {"electrons_per_atom": 6.0, "centre_eV": -14.63, "lower_mark_eV": -14.9, "upper_mark_eV": -14.4}, "Au 5d": {"electrons_per_atom": 9.9, "centre_eV": -4.66, "lower_mark_eV": -4.7, "upper_mark_eV": -4.6}, "P 3p": {"electrons_per_atom": 5.0, "centre_eV": -2.15, "lower_mark_eV": -2.8, "upper_mark_eV": -1.3}}, "states_at_the_fermi_level_per_eV_per_atom": 0.69, "mean_states_per_eV_per_atom_in_ranges_from_the_fermi_level": {"−1.5 to 0 eV": 0.63, "−0.3 to 0 eV": 0.8, "0 to 0.3 eV": 1.08, "0 to 1.5 eV": 1.39}, "shares_at_the_fermi_level_percent": {"Ba 5d": 75, "P 3p": 3, "the rest": 22}, "states_at_the_fermi_level_per_eV_per_atom_of_its_element": {"Ba 5d": 0.72, "Au 5d": 0.018, "P 3p": 0.19}}, "structure": {"cell": {"a": 13.951, "b": 10.352, "c": 8.027, "beta": 107.23}, "sites": [["Ba", "4i", 0.1428, 0, 0.7666], ["Ba", "4i", 0.4287, 0, 0.2441], ["Ba", "8j", 0.1402, 0.2035, 0.2565], ["Au", "4i", 0.312, 0, 0.5387], ["P", "2a", 0, 0, 0]], "relaxed_in": "r²SCAN", "starting_structure": "a calculated one from the Alexandria database"}, "ground_state": {"method": "r²SCAN", "program": "our DFT code", "energy_above_hull_meV_per_atom": 54, "magnetic_order": "ferromagnetic", "kind_of_order_is_decided_in_this_method": false}, "notes_on_the_results": {"notes": ["Within 1.5 eV of the Fermi level the density of states, per eV and atom and averaged over about 0.1 eV, is highest (1.69) at +0.70 eV. Within 1.5 eV of the Fermi level it is lowest (0.22) at the lower end of that range.", "The remaining notes are on the crystal's structure and ground state.", "The magnetic order is undecided, since the lowest states are too close to rank with confidence. DFT often gives a metal weak moments that the real one lacks, so this one's may not be real."]}, "run_times": {"this_property": ["Our DFT code, r²SCAN single point with density of states, 2 runs (11 atoms, 5×5×5 k-mesh, 576-point k-mesh for the density of states, spin-polarised): 12 to 14 min each on 16 vCPUs (AMD EPYC).", "Of these, the runs added for the analysis of the shells (methods run: r²SCAN) used 3.8 vCPU-hours.", "Of these, the runs added for the analysis of the Fermi level (methods run: r²SCAN) used 3.2 vCPU-hours.", "A calculation may also rest on runs that weren't added for it."]}}